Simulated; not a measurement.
{"formula": "RbAuSe2", "space_group": "Cmcm", "property": "effective masses", "method": {"name": "r²SCAN+rVV10 without spin–orbit coupling or phonons, as the bare bands' conductivity masses, averaged over each edge's carriers at 300 K", "program": "The DFT code and BoltzTraP2 26.3.1"}, "notes": ["A carrier's mass is the harmonic mean over directions.", "The distance to the next band is the least at one k-point, among the states within 0.1 eV of the edge.", "Coordinates of k are in the reciprocal axes of the conventional cell."], "caution": "Some of these results are doubtful; see the notes after them.", "values": {"electron_mass_mₑ": 0.53, "electron_masses_by_direction_mₑ": {"along c": 0.26, "along b": 0.85, "along a": 1.8}, "electron_density_of_states_mass_mₑ": 1.1, "effective_density_of_conduction_states_at_300_K_per_cm3": 2.9e+19, "conduction_bottom_at": "zone-boundary point k = (0, 1, 0.5)", "distance_to_the_next_conduction_band_eV": 0.0, "hole_mass_mₑ": 1.5, "hole_masses_by_direction_mₑ": {"along c": 0.84, "along b": 1.7, "along a": 3.9}, "hole_density_of_states_mass_mₑ": 3.6, "effective_density_of_valence_states_at_300_K_per_cm3": 1.7e+20, "valence_top_at": "zone-boundary point k = (0, 1, 0)", "distance_to_the_next_valence_band_eV": 0.07}, "structure": {"cell": {"a": 5.923, "b": 13.693, "c": 7.332}, "sites": [["Rb", "4c", 0, 0.1624, 0.25], ["Au", "4c", 0, 0.4987, 0.25], ["Se", "8f", 0, 0.3785, 0.5014]], "relaxed_in": "r²SCAN+rVV10", "starting_structure": "a calculated one from the Alexandria database"}, "ground_state": {"method": "r²SCAN+rVV10", "program": "dft", "energy_above_hull_meV_per_atom": 77, "magnetic_order": "none"}, "notes_on_the_results": {"notes": ["Two bands meet at the conduction bottom, to within 5 meV.", "The gap of these bands, 0.93 eV, is well under HSE06's with spin–orbit coupling, 1.61, so a light band's mass is probably too light.", "The remaining notes are on the crystal's structure and ground state.", "The crystal lies 77 meV per atom above another structure of this formula, one built by analogy with a form of KAuSe₂, in space group P4/mbm.", "At its size, the gap in r²SCAN+rVV10 is typically 20 to 40% too narrow, by our tests, and can be under half the real one."], "on_the_method": {"known_error": "These bands' gap is far from HSE06's, which our tests don't cover, and a light band's mass can then be off by a factor of two or more."}}, "run_times": {"this_property": ["r²SCAN+rVV10 single point with band energies, 2 runs (8 atoms, 96 k-points): 12 s (bands at 1 k-point) and 22 s (bands at 37 k-points) on 4 vCPUs (Intel Xeon).", "r²SCAN+rVV10 single point with band energies, 5 runs (8 atoms, 96 k-points): from 11 s (bands at 222 k-points) to 28 s (bands at 253 k-points) on 16 vCPUs, summing to 99 s.", "BoltzTraP2, band interpolation and Boltzmann transport (8 atoms, 4 bands, 723 irreducible k-points): 13 s on 4 vCPUs (AMD EPYC).", "Together these used 30 vCPU-minutes."]}}